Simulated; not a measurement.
{"series": "Responses to fields and strains: GaN with n Sc on cation sites, in a cell of 48 formula units, with the dopants filling whole columns along c, stress-free", "what_changes": "the number n", "about": "These values are gathered from the members' own records, and the series may have further members that aren't given here. A pair of members is compared in the methods that have both. The methods disagree on it if two put it in opposite orders, each by more than any stated margin, and it's otherwise too close to tell if one is within that margin. Signs are counted likewise. A percentage is null where the mean size is within the margin. Agreement between methods doesn't show that they're right.", "quantities": [{"quantity": "the wurtzite phase's static permittivity along c", "methods_and_checks": ["DFT, for one domain at 0 K, from structures that the learned potential PET-MAD proposed. Each functional has its own relaxations. Against measurements, the static permittivity of stress-free cells in r²SCAN+rVV10 had errors of +0 to +1% (2 values) in GaN."], "members": [{"member": "n = 0 (Ga48N48)", "r²SCAN+rVV10": 10.54, "r²SCAN": 10.63, "PBEsol": 11.19, "LDA": 10.7, "HSE06": 10.28}, {"member": "n = 8 (Ga40Sc8N48)", "r²SCAN+rVV10": 11.6, "r²SCAN": 11.69, "PBEsol": 12.27, "LDA": 11.85, "HSE06": 11.3}, {"member": "n = 12 (Ga36Sc12N48)", "r²SCAN+rVV10": 12.12, "r²SCAN": 12.21, "PBEsol": 12.83, "LDA": 12.43, "HSE06": 11.79}, {"member": "n = 16 (Ga32Sc16N48)", "r²SCAN+rVV10": 12.65, "r²SCAN": 12.73, "PBEsol": 13.4, "LDA": 13.02, "HSE06": 12.28}, {"member": "n = 20 (Ga28Sc20N48)", "r²SCAN+rVV10": 13.49, "r²SCAN": 13.52, "PBEsol": 14.23, "LDA": 13.89, "HSE06": 13.03}, {"member": "n = 24 (Ga24Sc24N48)", "r²SCAN+rVV10": 14.43, "r²SCAN": 14.37, "PBEsol": 15.26, "LDA": 15.05, "HSE06": 13.81}], "agreement": {"margin": 0.05, "all methods": {"on_each_member's_sign": {"agree": 6, "disagree": 0}, "on_each_pair's_order": {"agree": 15, "disagree": 0}}, "r²SCAN against r²SCAN+rVV10": {"on_each_member's_sign": {"agree": 6, "disagree": 0}, "on_each_pair's_order": {"agree": 15, "disagree": 0}, "mean_difference": 0.0533, "mean_absolute_difference_as_percent_of_the_mean_size": 0.6, "mean_absolute_difference_in_changes_between_members_as_percent_of_their_mean_size": 3.7}, "PBEsol against r²SCAN+rVV10": {"on_each_member's_sign": {"agree": 6, "disagree": 0}, "on_each_pair's_order": {"agree": 15, "disagree": 0}, "mean_difference": 0.725, "mean_absolute_difference_as_percent_of_the_mean_size": 5.8, "mean_absolute_difference_in_changes_between_members_as_percent_of_their_mean_size": 4.6}, "LDA against r²SCAN+rVV10": {"on_each_member's_sign": {"agree": 6, "disagree": 0}, "on_each_pair's_order": {"agree": 15, "disagree": 0}, "mean_difference": 0.352, "mean_absolute_difference_as_percent_of_the_mean_size": 2.8, "mean_absolute_difference_in_changes_between_members_as_percent_of_their_mean_size": 11.0}, "HSE06 against r²SCAN+rVV10": {"on_each_member's_sign": {"agree": 6, "disagree": 0}, "on_each_pair's_order": {"agree": 15, "disagree": 0}, "mean_difference": -0.39, "mean_absolute_difference_as_percent_of_the_mean_size": 3.1, "mean_absolute_difference_in_changes_between_members_as_percent_of_their_mean_size": 9.0}}}, {"quantity": "the wurtzite phase's e33, in C/m²", "methods_and_checks": ["DFT, for one domain at 0 K, from structures that the learned potential PET-MAD proposed. Each functional has its own relaxations. This quantity wasn't checked against measurements in GaN."], "members": [{"member": "n = 0 (Ga48N48)", "r²SCAN+rVV10": 0.79, "r²SCAN": 0.73, "PBEsol": 0.75, "LDA": 0.81, "HSE06": 0.77}, {"member": "n = 8 (Ga40Sc8N48)", "r²SCAN+rVV10": 1.21, "r²SCAN": 1.14, "PBEsol": 1.17, "LDA": 1.25, "HSE06": 1.17}, {"member": "n = 12 (Ga36Sc12N48)", "r²SCAN+rVV10": 1.4, "r²SCAN": 1.32, "PBEsol": 1.36, "LDA": 1.44, "HSE06": 1.35}, {"member": "n = 16 (Ga32Sc16N48)", "r²SCAN+rVV10": 1.59, "r²SCAN": 1.5, "PBEsol": 1.56, "LDA": 1.65, "HSE06": 1.53}, {"member": "n = 20 (Ga28Sc20N48)", "r²SCAN+rVV10": 1.97, "r²SCAN": 1.85, "PBEsol": 1.93, "LDA": 2.05, "HSE06": 1.86}, {"member": "n = 24 (Ga24Sc24N48)", "r²SCAN+rVV10": 2.36, "r²SCAN": 2.2, "PBEsol": 2.35, "LDA": 2.54, "HSE06": 2.19}], "agreement": {"margin": 0.015, "all methods": {"on_each_member's_sign": {"agree": 6, "disagree": 0}, "on_each_pair's_order": {"agree": 15, "disagree": 0}}, "r²SCAN against r²SCAN+rVV10": {"on_each_member's_sign": {"agree": 6, "disagree": 0}, "on_each_pair's_order": {"agree": 15, "disagree": 0}, "mean_difference": -0.0967, "mean_absolute_difference_as_percent_of_the_mean_size": 6.2, "mean_absolute_difference_in_changes_between_members_as_percent_of_their_mean_size": 6.4}, "PBEsol against r²SCAN+rVV10": {"on_each_member's_sign": {"agree": 6, "disagree": 0}, "on_each_pair's_order": {"agree": 15, "disagree": 0}, "mean_difference": -0.0333, "mean_absolute_difference_as_percent_of_the_mean_size": 2.1, "mean_absolute_difference_in_changes_between_members_as_percent_of_their_mean_size": 1.7}, "LDA against r²SCAN+rVV10": {"on_each_member's_sign": {"agree": 6, "disagree": 0}, "on_each_pair's_order": {"agree": 15, "disagree": 0}, "mean_difference": 0.07, "mean_absolute_difference_as_percent_of_the_mean_size": 4.5, "mean_absolute_difference_in_changes_between_members_as_percent_of_their_mean_size": 9.1}, "HSE06 against r²SCAN+rVV10": {"on_each_member's_sign": {"agree": 6, "disagree": 0}, "on_each_pair's_order": {"agree": 15, "disagree": 0}, "mean_difference": -0.075, "mean_absolute_difference_as_percent_of_the_mean_size": 4.8, "mean_absolute_difference_in_changes_between_members_as_percent_of_their_mean_size": 9.4}}}, {"quantity": "the wurtzite phase's d33 with its plane clamped, in pm/V", "methods_and_checks": ["DFT, for one domain at 0 K, from structures that the learned potential PET-MAD proposed. Each functional has its own relaxations. This quantity wasn't checked against measurements in GaN."], "members": [{"member": "n = 0 (Ga48N48)", "r²SCAN+rVV10": 1.96, "r²SCAN": 1.82, "PBEsol": 1.96, "LDA": 1.98, "HSE06": 1.92}, {"member": "n = 8 (Ga40Sc8N48)", "r²SCAN+rVV10": 3.78, "r²SCAN": 3.58, "PBEsol": 3.86, "LDA": 3.87, "HSE06": 3.66}, {"member": "n = 12 (Ga36Sc12N48)", "r²SCAN+rVV10": 4.89, "r²SCAN": 4.64, "PBEsol": 5.01, "LDA": 5.02, "HSE06": 4.69}, {"member": "n = 16 (Ga32Sc16N48)", "r²SCAN+rVV10": 6.3, "r²SCAN": 5.95, "PBEsol": 6.5, "LDA": 6.54, "HSE06": 5.98}, {"member": "n = 20 (Ga28Sc20N48)", "r²SCAN+rVV10": 9.17, "r²SCAN": 8.54, "PBEsol": 9.47, "LDA": 9.64, "HSE06": 8.45}, {"member": "n = 24 (Ga24Sc24N48)", "r²SCAN+rVV10": 13.31, "r²SCAN": 12.08, "PBEsol": 14.05, "LDA": 14.96, "HSE06": 11.78}], "agreement": {"margin": 0.05, "all methods": {"on_each_member's_sign": {"agree": 6, "disagree": 0}, "on_each_pair's_order": {"agree": 15, "disagree": 0}}, "r²SCAN against r²SCAN+rVV10": {"on_each_member's_sign": {"agree": 6, "disagree": 0}, "on_each_pair's_order": {"agree": 15, "disagree": 0}, "mean_difference": -0.467, "mean_absolute_difference_as_percent_of_the_mean_size": 7.1, "mean_absolute_difference_in_changes_between_members_as_percent_of_their_mean_size": 9.2}, "PBEsol against r²SCAN+rVV10": {"on_each_member's_sign": {"agree": 6, "disagree": 0}, "on_each_pair's_order": {"agree": 15, "disagree": 0}, "mean_difference": 0.24, "mean_absolute_difference_as_percent_of_the_mean_size": 3.7, "mean_absolute_difference_in_changes_between_members_as_percent_of_their_mean_size": 6.0}, "LDA against r²SCAN+rVV10": {"on_each_member's_sign": {"agree": 6, "disagree": 0}, "on_each_pair's_order": {"agree": 15, "disagree": 0}, "mean_difference": 0.433, "mean_absolute_difference_as_percent_of_the_mean_size": 6.6, "mean_absolute_difference_in_changes_between_members_as_percent_of_their_mean_size": 12.6}, "HSE06 against r²SCAN+rVV10": {"on_each_member's_sign": {"agree": 6, "disagree": 0}, "on_each_pair's_order": {"agree": 15, "disagree": 0}, "mean_difference": -0.488, "mean_absolute_difference_as_percent_of_the_mean_size": 7.4, "mean_absolute_difference_in_changes_between_members_as_percent_of_their_mean_size": 12.6}}}, {"quantity": "the wurtzite phase's thickness coupling kt², in %", "methods_and_checks": ["DFT, for one domain at 0 K, from structures that the learned potential PET-MAD proposed. Each functional has its own relaxations. This quantity wasn't checked against measurements in GaN."], "members": [{"member": "n = 0 (Ga48N48)", "r²SCAN+rVV10": 1.6, "r²SCAN": 1.4, "PBEsol": 1.5, "LDA": 1.7, "HSE06": 1.6}, {"member": "n = 8 (Ga40Sc8N48)", "r²SCAN+rVV10": 4.3, "r²SCAN": 3.8, "PBEsol": 4.0, "LDA": 4.4, "HSE06": 4.1}, {"member": "n = 12 (Ga36Sc12N48)", "r²SCAN+rVV10": 6.0, "r²SCAN": 5.4, "PBEsol": 5.6, "LDA": 6.2, "HSE06": 5.7}, {"member": "n = 16 (Ga32Sc16N48)", "r²SCAN+rVV10": 8.2, "r²SCAN": 7.3, "PBEsol": 7.9, "LDA": 8.6, "HSE06": 7.7}, {"member": "n = 20 (Ga28Sc20N48)", "r²SCAN+rVV10": 13.1, "r²SCAN": 11.7, "PBEsol": 12.7, "LDA": 13.9, "HSE06": 12.0}, {"member": "n = 24 (Ga24Sc24N48)", "r²SCAN+rVV10": 19.7, "r²SCAN": 17.3, "PBEsol": 19.6, "LDA": 22.2, "HSE06": 17.4}], "agreement": {"margin": 0.15, "all methods": {"on_each_member's_sign": {"agree": 6, "disagree": 0}, "on_each_pair's_order": {"agree": 15, "disagree": 0}}, "r²SCAN against r²SCAN+rVV10": {"on_each_member's_sign": {"agree": 6, "disagree": 0}, "on_each_pair's_order": {"agree": 15, "disagree": 0}, "mean_difference": -1.0, "mean_absolute_difference_as_percent_of_the_mean_size": 11.3, "mean_absolute_difference_in_changes_between_members_as_percent_of_their_mean_size": 11.8}, "PBEsol against r²SCAN+rVV10": {"on_each_member's_sign": {"agree": 6, "disagree": 0}, "on_each_pair's_order": {"agree": 15, "disagree": 0}, "mean_difference": -0.267, "mean_absolute_difference_as_percent_of_the_mean_size": 3.0, "mean_absolute_difference_in_changes_between_members_as_percent_of_their_mean_size": 2.0}, "LDA against r²SCAN+rVV10": {"on_each_member's_sign": {"agree": 6, "disagree": 0}, "on_each_pair's_order": {"agree": 15, "disagree": 0}, "mean_difference": 0.683, "mean_absolute_difference_as_percent_of_the_mean_size": 7.8, "mean_absolute_difference_in_changes_between_members_as_percent_of_their_mean_size": 12.0}, "HSE06 against r²SCAN+rVV10": {"on_each_member's_sign": {"agree": 6, "disagree": 0}, "on_each_pair's_order": {"agree": 15, "disagree": 0}, "mean_difference": -0.733, "mean_absolute_difference_as_percent_of_the_mean_size": 8.3, "mean_absolute_difference_in_changes_between_members_as_percent_of_their_mean_size": 12.1}}}, {"quantity": "the wurtzite phase's C33, in GPa", "methods_and_checks": ["DFT, for one domain at 0 K, from structures that the learned potential PET-MAD proposed. Each functional has its own relaxations. Against measurements, the stiffness of stress-free cells in r²SCAN+rVV10 had errors of −2 to +5% (5 values) in GaN."], "members": [{"member": "n = 0 (Ga48N48)", "r²SCAN+rVV10": 404.0, "r²SCAN": 399.0, "PBEsol": 382.0, "LDA": 409.0, "HSE06": 401.0}, {"member": "n = 8 (Ga40Sc8N48)", "r²SCAN+rVV10": 321.0, "r²SCAN": 318.0, "PBEsol": 303.0, "LDA": 323.0, "HSE06": 321.0}, {"member": "n = 12 (Ga36Sc12N48)", "r²SCAN+rVV10": 286.0, "r²SCAN": 284.0, "PBEsol": 271.0, "LDA": 287.0, "HSE06": 287.0}, {"member": "n = 16 (Ga32Sc16N48)", "r²SCAN+rVV10": 252.0, "r²SCAN": 253.0, "PBEsol": 239.0, "LDA": 252.0, "HSE06": 256.0}, {"member": "n = 20 (Ga28Sc20N48)", "r²SCAN+rVV10": 215.0, "r²SCAN": 217.0, "PBEsol": 204.0, "LDA": 213.0, "HSE06": 220.0}, {"member": "n = 24 (Ga24Sc24N48)", "r²SCAN+rVV10": 177.0, "r²SCAN": 182.0, "PBEsol": 167.0, "LDA": 170.0, "HSE06": 186.0}], "agreement": {"margin": 1.5, "all methods": {"on_each_member's_sign": {"agree": 6, "disagree": 0}, "on_each_pair's_order": {"agree": 15, "disagree": 0}}, "r²SCAN against r²SCAN+rVV10": {"on_each_member's_sign": {"agree": 6, "disagree": 0}, "on_each_pair's_order": {"agree": 15, "disagree": 0}, "mean_difference": -0.333, "mean_absolute_difference_as_percent_of_the_mean_size": 1.1, "mean_absolute_difference_in_changes_between_members_as_percent_of_their_mean_size": 4.6}, "PBEsol against r²SCAN+rVV10": {"on_each_member's_sign": {"agree": 6, "disagree": 0}, "on_each_pair's_order": {"agree": 15, "disagree": 0}, "mean_difference": -14.8, "mean_absolute_difference_as_percent_of_the_mean_size": 5.4, "mean_absolute_difference_in_changes_between_members_as_percent_of_their_mean_size": 5.6}, "LDA against r²SCAN+rVV10": {"on_each_member's_sign": {"agree": 6, "disagree": 0}, "on_each_pair's_order": {"agree": 15, "disagree": 0}, "mean_difference": -0.167, "mean_absolute_difference_as_percent_of_the_mean_size": 1.0, "mean_absolute_difference_in_changes_between_members_as_percent_of_their_mean_size": 4.9}, "HSE06 against r²SCAN+rVV10": {"on_each_member's_sign": {"agree": 6, "disagree": 0}, "on_each_pair's_order": {"agree": 15, "disagree": 0}, "mean_difference": 2.67, "mean_absolute_difference_as_percent_of_the_mean_size": 1.3, "mean_absolute_difference_in_changes_between_members_as_percent_of_their_mean_size": 5.2}}}]}